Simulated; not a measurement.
{"material": "amorphous SiO₂/largely crystalline HfO₂ with an oxide layer of C, at 3.6×10¹⁴ cations/cm²", "family": "thinner and thicker dipole layers between amorphous silica and largely crystalline hafnia", "design": {"dopant": "C", "codopant": null, "share": 50, "cations": 4}, "added_cations_1e14_per_cm2": {"C": 3.63}, "method": "Learned potentials made this structure. NEP89 quenched the two films, and PET-MAD relaxed them, and then, with every mass set to 25 u, melted the middle of the stack at 5000 K, held it at 3200 K for 4.5 ps, cooled it to 1400 K in 9 ps and then to 100 K, and relaxed it. r²SCAN at 500 eV (PAW, Γ point, dipole correction) then relaxed it for up to 12 steps, towards 0.12 eV/Å. Atoms tagged 0 stayed where the potentials put them, and those tagged 2 moved as one body. The undoped stacks' and crystalline oxides' values were calculated beforehand in the DFT code, with the same PAW files. A threshold shift is the vacuum step of a blank, which is the same stack with a layer of HfO₂, less this stack's. In trials with C alone, at eight cations a cell, no chain of bonds joined the silica to the hafnia in 12 of 16 cells. The shift of such a cell is that of two separate faces with the oxide between them, and not of a bonded gate stack. About half of the carbon was free CO₂. The blank's layer has as many cations as this one. What HSE06 adds to the blank is taken from a blank with eight. No cell was tested for whether bonds still join the silica to the hafnia.", "check_against_measurements": "At this dose the method failed its check. With La, Al and Y, mean shifts from the blank were 0.165 V off, where predicting no shift gives 0.166, though the three came out in the measured order. From the stack with no layer, which wasn't the check's zero, they were 0.05 V off. The measured values were interpolated or scaled from other doses, and the other elements and quantities are unchecked at this one. No measured shift was compared for C.", "limits": "There is no silicon channel, gate metal or fixed charge, and the layer was put at the interface by hand. The potentials have no explicit long-range electrostatics. PET-MAD's energies favour large dipoles more than r²SCAN's do, so it probably exaggerates differences between layers. The slab's free faces can set its gap. The melt's height is fixed by an assumed volume for each oxide, which the added thickness mostly repeats.", "note": "This is one small glass. Its step scatters from glass to glass by 0.6 to 1.2 V, depending on the layer, so only the mean of many is a prediction. A state's shares are as the DFT code divides it among the atoms, and another division would give other shares.", "zero_of_the_shifts": "The blank only adds HfO₂ to HfO₂, which should shift nothing, yet its vacuum step lies 0.21 ± 0.05 V from that of the stack with no layer, for an unknown cause. So the zero of these shifts is unsure by about that much, and those from the blank were mostly more negative than the measured ones.", "r2SCAN": {"vacuum_step_hafnia_less_silica_eV": -1.228, "slab_gap_eV": 3.781, "highest_filled_state_shares": {"Si": 0.0, "O": 0.96, "Hf": 0.01, "C": 0.03}, "lowest_empty_state_shares": {"Si": 0.0, "O": 0.4, "Hf": 0.6, "C": 0.0}, "threshold_shift_V": -0.358, "largest_force_left_eV_per_angstrom": 0.218, "dopants": {"C": {"effective_coordination_number": 2.56, "oxygen_bond_angstrom": 1.243, "share_of_its_oxygens_on_Si": 0.18, "share_of_its_oxygens_on_Hf": 0.55}}, "Si_O_Si_bridges": 47, "oxygens_on_one_Si": 2, "O_O_bonds": 0}, "structure_from_the_learned_potentials": {"cell_angstrom": [10.5, 10.5, 28.0], "elements": "Si Si Si Si O Si O O O O O O O O Si O Si O O O O Si Si O Si O Si Si O Si O Si O O Si O O Si Si O Si O O O Si O Si O O O O O O O O Si O O O Si O O O O O O Si O O O Si O O O O Hf Hf Hf O O Hf O Hf O Hf O O Hf O O Hf Hf O O Hf Hf O O Hf Hf O O O O Hf O O Hf O Hf O O Hf O O O O O O O Hf O O O O Hf Hf O O O O O Hf Hf O O O O O O O O Hf Hf C O O C C O C O O O O O", "tags": "101101010100101010011001100100000010100100011100110111110010110101011110122222222111122111122121111111221112212121212212111211212211122212122222111111111111", "positions_angstrom": [[5.403, 9.778, 12.493], [0.029, 0.477, 6.009], [4.308, 1.18, 10.711], [1.407, 1.078, 9.68], [0.359, 4.674, 5.37], [9.317, 2.506, 10.759], [9.82, 3.483, 7.392], [8.637, 1.197, 11.457], [0.684, 6.24, 7.58], [6.819, 9.671, 11.67], [0.181, 1.954, 5.358], [3.672, 9.9, 7.662], [10.207, 7.605, 9.823], [10.15, 7.222, 5.381], [4.474, 3.871, 9.313], [7.643, 7.976, 5.459], [10.309, 6.231, 8.934], [6.54, 6.491, 7.257], [8.519, 3.264, 5.089], [4.944, 0.016, 9.756], [1.398, 8.333, 11.89], [5.299, 6.483, 8.269], [2.772, 0.63, 7.06], [8.782, 2.556, 16.928], [8.289, 10.119, 11.15], [7.267, 3.893, 7.312], [9.726, 9.904, 8.53], [2.085, 5.153, 10.777], [4.418, 3.445, 7.761], [9.18, 8.419, 5.886], [9.658, 9.838, 5.21], [4.358, 3.107, 6.19], [4.987, 6.878, 5.178], [2.139, 1.494, 8.288], [10.36, 4.906, 12.439], [1.559, 10.446, 6.218], [4.198, 8.681, 12.148], [0.732, 6.16, 5.95], [6.57, 6.749, 5.669], [5.248, 7.992, 8.886], [3.713, 6.039, 5.841], [9.44, 8.628, 7.505], [3.912, 6.239, 7.445], [4.943, 2.6, 10.223], [4.246, 9.258, 9.016], [2.988, 6.462, 11.108], [8.556, 4.02, 8.266], [9.779, 0.637, 7.454], [4.796, 0.767, 12.2], [2.522, 8.383, 17.301], [2.232, 6.563, 5.448], [0.309, 2.131, 10.22], [5.37, 5.255, 9.358], [9.38, 9.1, 11.832], [8.389, 3.048, 9.538], [10.377, 7.886, 11.446], [7.074, 5.351, 5.018], [8.817, 5.601, 8.589], [9.436, 3.799, 11.722], [9.993, 3.36, 5.781], [0.718, 5.304, 9.908], [2.671, 1.065, 10.713], [3.708, 4.437, 5.493], [0.597, 10.163, 9.413], [3.584, 1.677, 6.101], [1.452, 4.625, 12.188], [7.146, 3.866, 5.687], [3.009, 4.156, 9.938], [2.966, 8.743, 9.854], [8.454, 9.97, 9.531], [2.914, 8.074, 11.32], [5.812, 2.971, 5.457], [4.241, 8.103, 19.193], [0.745, 6.64, 22.929], [7.749, 6.64, 22.922], [4.248, 0.021, 21.451], [5.998, 2.686, 22.552], [7.748, 0.023, 21.453], [5.998, 4.156, 21.159], [9.5, 6.685, 20.966], [9.497, 2.685, 22.558], [9.11, 1.406, 14.991], [4.232, 9.547, 17.751], [7.814, 0.27, 19.176], [0.82, 9.482, 17.614], [5.999, 6.684, 20.966], [9.498, 4.156, 21.168], [4.329, 4.262, 17.785], [6.858, 7.779, 14.042], [0.596, 2.828, 18.689], [7.593, 9.411, 17.463], [7.748, 5.271, 21.448], [7.744, 3.833, 22.979], [0.394, 3.465, 15.691], [0.748, 5.273, 21.454], [7.654, 4.291, 17.739], [4.253, 2.801, 19.19], [0.837, 5.591, 15.509], [1.045, 4.486, 17.435], [2.459, 1.746, 18.79], [7.768, 2.874, 19.198], [9.538, 8.455, 17.345], [2.494, 1.437, 20.969], [2.497, 9.409, 21.168], [9.43, 1.673, 18.891], [0.648, 0.289, 19.235], [5.86, 8.305, 17.295], [0.746, 0.023, 21.454], [6.0, 1.433, 20.968], [5.982, 6.942, 18.851], [2.494, 6.687, 20.97], [5.974, 3.071, 17.328], [4.248, 5.272, 21.45], [6.035, 5.537, 17.374], [4.25, 6.638, 22.924], [4.304, 5.545, 19.359], [9.497, 9.408, 21.162], [4.249, 3.831, 22.977], [4.23, 0.304, 19.337], [5.999, 9.405, 21.162], [5.995, 1.664, 18.841], [2.526, 0.355, 17.372], [7.709, 5.547, 19.339], [0.747, 1.391, 22.929], [9.446, 5.311, 17.46], [9.512, 6.914, 18.794], [2.498, 2.685, 22.554], [5.776, 9.758, 14.093], [7.746, 9.082, 22.979], [0.745, 9.083, 22.98], [0.833, 5.562, 19.244], [5.916, 0.286, 17.391], [2.528, 6.982, 18.872], [2.496, 7.936, 22.556], [4.248, 9.08, 22.978], [0.748, 3.833, 22.982], [7.731, 8.008, 18.983], [7.748, 1.39, 22.928], [0.77, 8.066, 19.086], [4.247, 1.389, 22.923], [2.498, 4.158, 21.165], [9.497, 1.436, 20.972], [5.998, 7.934, 22.552], [9.497, 7.934, 22.552], [9.142, 1.531, 16.171], [2.667, 3.164, 17.293], [10.0, 6.468, 12.164], [0.283, 4.558, 15.053], [1.001, 0.101, 14.413], [10.012, 4.573, 14.0], [6.769, 8.881, 14.524], [7.524, 9.405, 15.437], [0.849, 9.804, 15.257], [2.741, 5.643, 17.385], [1.194, 0.854, 13.57], [9.559, 0.538, 17.052]]}, "structure_after_r2SCAN": {"cell_angstrom": [10.5, 10.5, 28.0], "elements": "Si Si Si Si O Si O O O O O O O O Si O Si O O O O Si Si O Si O Si Si O Si O Si O O Si O O Si Si O Si O O O Si O Si O O O O O O O O Si O O O Si O O O O O O Si O O O Si O O O O Hf Hf Hf O O Hf O Hf O Hf O O Hf O O Hf Hf O O Hf Hf O O Hf Hf O O O O Hf O O Hf O Hf O O Hf O O O O O O O Hf O O O O Hf Hf O O O O O Hf Hf O O O O O O O O Hf Hf C O O C C O C O O O O O", "tags": "101101010100101010011001100100000010100100011100110111110010110101011110122222222111122111122121111111221112212121212212111211212211122212122222111111111111", "positions_angstrom": [[5.388, 9.768, 12.496], [0.029, 0.477, 6.009], [4.3, 1.17, 10.709], [1.404, 1.072, 9.678], [0.359, 4.674, 5.37], [9.322, 2.504, 10.777], [9.82, 3.483, 7.392], [8.641, 1.18, 11.457], [0.684, 6.24, 7.58], [6.818, 9.663, 11.697], [0.181, 1.954, 5.358], [3.672, 9.9, 7.662], [10.212, 7.571, 9.849], [10.15, 7.222, 5.381], [4.473, 3.868, 9.312], [7.643, 7.976, 5.459], [10.315, 6.211, 8.94], [6.54, 6.491, 7.257], [8.519, 3.264, 5.089], [4.935, -0.0, 9.765], [1.392, 8.322, 11.896], [5.299, 6.483, 8.269], [2.772, 0.63, 7.06], [8.167, 2.768, 17.323], [8.289, 10.1, 11.161], [7.267, 3.893, 7.312], [9.726, 9.904, 8.53], [2.076, 5.13, 10.777], [4.418, 3.445, 7.761], [9.18, 8.419, 5.886], [9.658, 9.838, 5.21], [4.358, 3.107, 6.19], [4.987, 6.878, 5.178], [2.139, 1.494, 8.288], [10.388, 4.869, 12.51], [1.559, 10.446, 6.218], [4.201, 8.656, 12.132], [0.732, 6.16, 5.95], [6.57, 6.749, 5.669], [5.242, 7.99, 8.886], [3.713, 6.039, 5.841], [9.44, 8.628, 7.505], [3.912, 6.239, 7.445], [4.935, 2.587, 10.216], [4.234, 9.25, 9.017], [2.967, 6.451, 11.095], [8.556, 4.02, 8.266], [9.779, 0.637, 7.454], [4.784, 0.756, 12.197], [1.906, 8.6, 17.738], [2.232, 6.563, 5.448], [0.306, 2.122, 10.219], [5.372, 5.25, 9.353], [9.364, 9.062, 11.842], [8.401, 3.067, 9.557], [10.375, 7.852, 11.472], [7.074, 5.351, 5.018], [8.817, 5.601, 8.589], [9.463, 3.77, 11.772], [9.993, 3.36, 5.781], [0.711, 5.264, 9.903], [2.663, 1.051, 10.713], [3.708, 4.437, 5.493], [0.598, 10.156, 9.407], [3.584, 1.677, 6.101], [1.469, 4.599, 12.197], [7.146, 3.866, 5.687], [3.008, 4.147, 9.934], [2.953, 8.732, 9.849], [8.459, 9.953, 9.54], [2.902, 8.06, 11.317], [5.812, 2.971, 5.457], [3.632, 8.326, 19.616], [0.138, 6.875, 23.346], [7.141, 6.874, 23.339], [3.64, 0.256, 21.869], [5.39, 2.92, 22.969], [7.14, 0.258, 21.87], [5.39, 4.391, 21.576], [8.892, 6.919, 21.384], [8.889, 2.92, 22.976], [8.494, 1.584, 15.409], [3.618, 9.76, 18.18], [7.208, 0.499, 19.59], [0.205, 9.696, 18.064], [5.391, 6.918, 21.383], [8.891, 4.391, 21.585], [3.708, 4.474, 18.196], [6.891, 7.893, 14.326], [-0.028, 3.058, 19.085], [6.983, 9.617, 17.869], [7.141, 5.505, 21.866], [7.136, 4.068, 23.396], [-0.153, 3.592, 16.047], [0.14, 5.507, 21.872], [7.046, 4.514, 18.142], [3.64, 3.028, 19.601], [0.299, 5.718, 15.802], [0.406, 4.704, 17.813], [1.838, 1.971, 19.2], [7.166, 3.111, 19.611], [8.939, 8.655, 17.782], [1.887, 1.671, 21.386], [1.889, 9.644, 21.585], [8.818, 1.902, 19.313], [0.043, 0.525, 19.666], [5.246, 8.52, 17.71], [0.138, 0.258, 21.872], [5.392, 1.668, 21.386], [5.37, 7.161, 19.264], [1.886, 6.922, 21.388], [5.367, 3.287, 17.758], [3.64, 5.506, 21.868], [5.426, 5.756, 17.79], [3.642, 6.872, 23.342], [3.685, 5.77, 19.766], [8.889, 9.642, 21.58], [3.641, 4.065, 23.394], [3.625, 0.536, 19.747], [5.391, 9.64, 21.579], [5.393, 1.885, 19.253], [1.908, 0.573, 17.798], [7.11, 5.775, 19.744], [0.139, 1.625, 23.347], [8.849, 5.533, 17.855], [8.902, 7.13, 19.215], [1.89, 2.92, 22.972], [5.673, 9.78, 14.106], [7.138, 9.316, 23.397], [0.137, 9.318, 23.397], [0.213, 5.787, 19.646], [5.317, 0.5, 17.806], [1.913, 7.194, 19.29], [1.889, 8.17, 22.973], [3.641, 9.315, 23.396], [0.14, 4.068, 23.399], [7.114, 8.237, 19.395], [7.14, 1.625, 23.346], [0.16, 8.294, 19.532], [3.639, 1.623, 23.341], [1.89, 4.392, 21.583], [8.889, 1.671, 21.39], [5.39, 8.168, 22.969], [8.889, 8.169, 22.97], [8.534, 1.73, 16.588], [2.046, 3.381, 17.71], [10.028, 6.436, 12.221], [-0.074, 4.623, 15.308], [0.285, 0.073, 14.732], [10.07, 4.492, 14.058], [6.574, 8.976, 14.766], [7.0, 9.541, 15.852], [0.193, 9.883, 15.674], [2.1, 5.859, 17.794], [0.418, 0.709, 13.784], [8.968, 0.752, 17.481]]}, "run_times": ["melt and quench of 2 cells with the learned potential PET-MAD, 64 runs (156 atoms): 2,138 to 4,787 s each on 4 vCPUs (AMD EPYC, Intel Xeon).", "r²SCAN relaxation, 121 runs (156 atoms): 128 to 679 s each on 16 vCPUs (AMD EPYC, Intel Xeon).", "HSE06 single point, 3 runs (156 atoms): 426 to 552 s each on 16 vCPUs (AMD EPYC)."]}